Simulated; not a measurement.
{"formula": "CaAlF5", "space_group": "C2/c", "property": "surface energy and band edges", "of": {"face": "(1 1 0)", "terminations": ["F, with F at 0.19 Å and F at 0.89 Å beneath it as cut", "F, with F at 0.12 Å and Ca at 0.91 Å beneath it as cut"]}, "method": {"name": "r²SCAN on a slab, with HSE06 for the band edges that are marked so", "program": "dft", "known_error": "In our tests on ten faces, ionisation energies were on average 0.4 eV off in HSE06 and 0.8 in r²SCAN, and up to 1.1 and 1.7 too low (MgO), and seven faces' affinities 0.3 and 0.4 eV off on average, and up to 0.9 and 1.2; the surface energy is untested."}, "notes": ["The band edges are the crystal's own, and leave out the face's states in the gap, which either side may hold.", "The cut parts a slightly buckled plane of atoms, and a face that ends in the whole plane can have very different values.", "The cut breaks 8.1 Ca–F (2.21 to 2.50 Å) and 5.4 Al–F (1.81 Å) bonds per nm², for the two new faces together.", "The slab's two sides differ, so its energy and stress are their means, and any pair of numbers is in the order of the terminations.", "The slab is bare and stoichiometric. A learned potential (PET-OMat) chose its cut and starting positions, from which r²SCAN relaxed it, with its middle held. A reconstruction may have been missed.", "The remaining notes are on the crystal's structure and ground state.", "The gap of a halide in r²SCAN is typically 25 to 35% too narrow, by our tests."], "caution": "Some of these results are doubtful; see the notes after them.", "structure": {"cell": {"a": 8.722, "b": 6.311, "c": 7.324, "beta": 114.95}, "sites": [["Ca", "4e", 0, 0.4553, 0.25], ["Al", "4a", 0, 0, 0], ["F", "4e", 0, 0.0598, 0.25], ["F", "8f", 0.0123, 0.2836, 0.9725], ["F", "8f", 0.2219, 0.0188, 0.6139]], "relaxed_in": "r²SCAN", "starting_structure": "a measured one from the Crystallography Open Database", "slab": {"atoms": 70, "thickness_A": 24.7, "surface_cell": {"a": 5.38, "b": 7.32, "gamma": 110.0}}}, "values": {"mean_surface_energy_J_per_m2": 0.85, "ionisation_energy_eV": [12.76, 9.33], "electron_affinity_eV": [4.55, 1.12], "ionisation_energy_hse06_eV": [13.94, 10.47], "electron_affinity_hse06_eV": [4.31, 0.83], "filled_surface_states_above_valence_top_eV": 1.81, "empty_surface_states_below_conduction_bottom_eV": 0.55, "mean_tensile_surface_stress_averaged_over_directions_N_per_m": -0.1, "outer_atoms_move_out_from_slab_middle_A": [{"F": 0.27}, {"F": 0.0}]}, "ground_state": {"method": "r²SCAN", "program": "dft", "energy_above_hull_meV_per_atom": 5, "magnetic_order": "none"}, "notes_on_the_results": {"notes": ["Relaxing moves F atoms by up to 1.1 Å, so the values are of a face that has rearranged, and may no longer end as it was cut.", "The gap is wider than any in our tests, so the band edges may be off by more than in those."]}, "run_times": {"this_property": ["The learned potential PET-OMat, first guess at the structure, which DFT may not use (14 atoms): 13 s on 4 vCPUs (Intel Xeon).", "The learned potential PET-OMat, screening and relaxations of candidate slabs, 3 runs (at most 128 atoms): from 76 s (1 face) to 8.4 min (15 faces) on 16 vCPUs (Intel Xeon), summing to 12 min.", "r²SCAN relaxation in a fixed cell, 7 runs (cell with vacuum): from 30 s (56 atoms, 6 k-points, 5 steps) to 1.8 min (126 atoms, 6 k-points, 5 steps) on 16 vCPUs, summing to 5.9 min.", "r²SCAN single point, 11 runs (cell with vacuum): from 11 s (42 atoms, 6 k-points) to 2.2 min (84 atoms, 8 k-points) on 16 vCPUs, summing to 7.1 min.", "r²SCAN single point, 3 runs (14 atoms): from 9 s (60 k-points) to 20 s (112 k-points) on 4 vCPUs (AMD EPYC), summing to 39 s.", "r²SCAN single point with band energies, 3 runs (cell with vacuum): from 1.8 min (84 atoms, 8 k-points, bands at 22 k-points) to 4.8 min (126 atoms, 8 k-points, bands at 14 k-points) on 16 vCPUs (Intel Xeon), summing to 9.0 min.", "r²SCAN single point with band energies, 2 runs (14 atoms, bands at 1 k-point): 6 s (32 k-points) and 6 s (45 k-points) on 4 vCPUs (AMD EPYC).", "HSE06 single point with band energies (14 atoms, 32 k-points, bands at 2 k-points): 7 s on 16 vCPUs (AMD EPYC).", "HSE06 single point, 3 runs (cell with vacuum): from 63 s (42 atoms, 6 k-points) to 2.7 min (56 atoms, 6 k-points) on 16 vCPUs (Intel Xeon), summing to 5.5 min.", "Together these used 11 vCPU-hours.", "These runs were for 4 cuts of its faces together."]}}